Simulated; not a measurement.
{"material": "ZrPd₃ on Ga₂AsSb(001)", "family": "metallic compounds on III–V and II–VI semiconductors", "design": {"semiconductor": "Ga2AsSb", "face": "(001)", "contact": "ZrPd3"}, "name": "ZrPd₃ on Ga₂AsSb(001)", "semiconductor": "Ga2AsSb", "semiconductor_face": "(001)", "contact": "ZrPd3", "contact_structure": "relaxed from COD 1523504", "contact_space_group": "P6_3/mmc", "spin": "none, so any magnetic order is left out", "terminating_element": null, "segregated_element": null, "method": "Periodic cells of alternating semiconductor and contact, each with two interfaces and its own orientation of the contact, which takes the strain. The learned potential PET-MAD chose each cell's endings and arrangement. Our DFT code then relaxed all but the semiconductor's middle in r²SCAN (PAW, 480 eV). A barrier joins r²SCAN's Fermi level to the bulk's HSE06 band edges through the electrostatic potential in that middle, with spin–orbit coupling in the valence edge. It and the interface energy are means of the cell's two interfaces. The interface energy is against the bulk semiconductor and the strained contact, whose strain energy is the learned potential's, at the chemical potentials given, which are in the middle of any range that is left free, and against the pure element for any added atoms. That with no reservoir has each cell at the potentials that favour it least, of those that the two crystals allow with the difference between the two mixed elements held as given. A relaxation has settled once its forces are under 0.12 eV/Å and the next step promises under 0.03 eV, or once they are under 0.35 eV/Å and two steps have gained under 0.03 eV.", "check_against_measurements": {"summary": "This method failed its comparison with measurements on such contacts. Against 47 published barriers of cleanly laid contacts on III–V crystals, nearly all pure metals and two on an antimony-covered face, it was 0.30 eV off (root mean square), and 0.19 eV too low on average. The difference between two contacts on one crystal was 0.22 eV off, which is worse than the 0.17 eV of predicting none, though the difference between two semiconductors under one metal did beat that. These compounds, the ordered alloys and interface energies are unchecked. So these values are this method's, and aren't known to be a real contact's.", "properties": {}}, "notes": ["arsenic's chemical potential is against its layers as r²SCAN relaxed them, which lie much further apart than in grey arsenic", "every interface is clean and at 0 K; the search lets the outer 3 to 4 Å of each crystal mix, which for a reactive metal can take up most or all of the contact, as that may be only 11 Å thick", "the search is short and can miss the lowest arrangement, and the barriers have no image lowering or band bending", "the k-mesh is shifted to leave out the zone's centre, so states at a band's very edge aren't sampled; a negative barrier means that the Fermi level lies in the band, and its size is rough", "VASP supplied the band edges' small steps from the k-mesh to the true extrema, and the spin–orbit shift", "the two mixed elements' chemical potentials differ as the energies of formation of GaAs and GaSb do, or as nearly as the contact allows", "Ga₂AsSb is an ordered crystal, which stands for the alloy with equal parts", "a parent compound's calculated gap is 0.2 to 0.4 eV too narrow, so this crystal's is probably narrower than the real alloy's"], "caution": "Some of these results are doubtful; see the notes after them.", "electron_barrier_eV": 0.1, "hole_barrier_eV": 0.31, "hse06_band_gap_eV": 0.41, "interface_energy_J_per_m2": 0.86, "interface_energy_with_no_reservoir_J_per_m2": 1.31, "values_are": "means over the cells", "cells_without_a_result": 0, "barrier_standard_error_eV": 0.1, "barrier_standard_error_is": "from the 0.14 eV by which such a contact's cells usually scatter", "chemical_potentials_against_the_elements_eV": {"Ga": -0.2, "As": -0.63, "Sb": -0.2, "Zr": -1.72, "Pd": -0.57}, "cells": [{"contact_face": "(0001)", "contact_strains_percent": [4.7, 0.7], "area_angstrom2": 87.2, "formula": "As20Ga40Pd83Sb25Zr27", "electron_barrier_eV": 0.07, "hole_barrier_eV": 0.34, "interface_energy_J_per_m2": 0.9, "k_mesh": [6, 2, 1], "largest_force_eV_per_angstrom": 0.055, "relaxation_settled": true, "thickest_mixed_layer_angstrom": 0.0, "contact_atoms": 110, "contact_atoms_over_3.6_angstrom_from_the_semiconductors": 84, "structure_from_the_learned_potential": {"lattice_angstrom": [[4.176, 4.176, 0.0], [-12.527, 8.351, 0.0], [-5.055, 5.019, 46.523]], "species": ["Pd", "Pd", "Pd", "Pd", "Pd", "Pd", "Pd", "Pd", "Pd", "Zr", "Zr", "Zr", "Zr", "Zr", "Zr", "Pd", "Pd", "Pd", "Pd", "Pd", "Pd", "Pd", "Pd", "Pd", "Sb", "Pd", "Sb", "Sb", "Sb", "Sb", "Ga", "Ga", "Ga", "Ga", "Ga", "As", "As", "As", "As", "As", "Ga", "Ga", "Ga", "Ga", "Ga", "Sb", "Sb", "Sb", "Sb", "Sb", "Ga", "Ga", "Ga", "Ga", "Ga", "As", "As", "As", "As", "As", "Ga", "Ga", "Ga", "Ga", "Ga", "Sb", "Sb", "Sb", "Sb", "Sb", "Ga", "Ga", "Ga", "Ga", "Ga", "As", "As", "As", "As", "As", "Ga", "Ga", "Ga", "Ga", "Ga", "Sb", "Sb", "Sb", "Sb", "Sb", "Ga", "Ga", "Ga", "Ga", "Ga", "As", "As", "As", "As", "As", "Ga", "Ga", "Ga", "Ga", "Ga", "Sb", "Sb", "Sb", "Sb", "Pd", "Sb", "Pd", "Pd", "Pd", "Pd", "Pd", "Pd", "Pd", "Pd", "Pd", "Zr", "Zr", "Zr", "Zr", "Zr", "Zr", "Pd", "Pd", "Pd", "Pd", "Pd", "Pd", "Pd", "Pd", "Pd", "Pd", "Pd", "Pd", "Pd", "Pd", "Pd", "Zr", "Zr", "Zr", "Pd", "Pd", "Pd", "Pd", "Pd", "Pd", "Pd", "Pd", "Pd", "Pd", "Pd", "Pd", "Zr", "Zr", "Zr", "Pd", "Pd", "Pd", "Pd", "Pd", "Pd", "Pd", "Pd", "Pd", "Zr", "Zr", "Zr", "Pd", "Pd", "Pd", "Pd", "Pd", "Pd", "Pd", "Pd", "Pd", "Zr", "Zr", "Zr", "Pd", "Pd", "Pd", "Pd", "Pd", "Pd", "Zr", "Zr", "Zr", "Pd", "Pd", "Pd"], "cartesian_positions_angstrom": [[-6.948, 9.365, -14.917], [-11.815, 7.913, -14.907], [-9.122, 7.193, -14.904], [-6.279, 6.488, -14.878], [-3.583, 5.785, -14.858], [2.0, 4.401, -14.851], [-0.704, 5.085, -14.83], [0.002, 2.38, -14.838], [-5.583, 3.768, -14.817], [-9.756, 9.988, -14.802], [-4.187, 8.607, -14.755], [-2.79, 3.056, -14.694], [-0.519, 0.702, -12.78], [-7.467, 7.73, -12.788], [-1.96, 6.245, -12.728], [-8.076, 10.519, -12.662], [-4.776, 6.95, -12.588], [-5.431, 9.766, -12.578], [-10.197, 8.412, -12.592], [0.969, 5.588, -12.537], [-6.802, 4.878, -12.541], [1.674, 2.832, -12.498], [-1.157, 3.509, -12.497], [-3.985, 4.166, -12.482], [-8.237, 6.068, -10.359], [-6.241, 8.0, -10.375], [-9.192, 10.451, -10.343], [-0.277, 6.333, -10.289], [0.172, 2.218, -10.266], [-3.742, 6.252, -10.237], [-8.446, 8.322, -8.855], [4.092, 4.175, -8.751], [-4.148, 4.189, -8.636], [-0.017, 4.27, -8.609], [-4.041, 8.3, -8.572], [-10.483, 8.294, -7.361], [-2.015, 8.389, -7.206], [-6.273, 8.362, -7.377], [2.074, 4.223, -7.272], [-2.089, 4.164, -7.25], [-6.264, 10.432, -5.932], [-2.082, 6.26, -5.884], [-6.264, 6.324, -5.901], [-10.446, 10.42, -5.944], [-2.086, 2.092, -5.875], [-8.351, 6.264, -4.326], [0.0, 6.264, -4.326], [-4.176, 6.264, -4.326], [-8.351, 10.439, -4.326], [0.0, 2.088, -4.326], [-8.351, 8.351, -2.748], [-4.176, 4.176, -2.748], [-4.176, 8.351, -2.748], [0.0, 0.0, -2.748], [0.0, 4.176, -2.748], [-10.439, 8.351, -1.374], [-2.088, 8.351, -1.374], [-6.264, 8.351, -1.374], [2.088, 4.176, -1.374], [-2.088, 4.176, -1.374], [-6.264, 10.439, 0.0], [-2.088, 6.264, 0.0], [-6.264, 6.264, 0.0], [-10.439, 10.439, 0.0], [-2.088, 2.088, 0.0], [-8.351, 6.264, 1.579], [0.0, 6.264, 1.579], [-4.176, 6.264, 1.579], [-8.351, 10.439, 1.579], [0.0, 2.088, 1.579], [-8.351, 8.351, 3.158], [-4.176, 4.176, 3.158], [-4.176, 8.351, 3.158], [0.0, 0.0, 3.158], [0.0, 4.176, 3.158], [-10.439, 8.351, 4.531], [-2.088, 8.351, 4.531], [-6.264, 8.351, 4.531], [2.088, 4.176, 4.531], [-2.088, 4.176, 4.531], [-6.259, 10.434, 5.917], [-2.106, 6.27, 5.895], [-6.291, 6.265, 5.921], [-10.417, 10.442, 5.902], [-2.074, 2.085, 5.899], [-0.005, 6.266, 7.447], [0.027, 2.076, 7.476], [-4.192, 6.292, 7.489], [-8.341, 10.412, 7.513], [-8.371, 6.248, 7.547], [-4.179, 4.18, 9.005], [-0.005, 4.185, 9.016], [-12.467, 8.343, 9.06], [-8.363, 8.341, 9.132], [-4.202, 8.33, 9.148], [2.12, 4.248, 10.352], [-2.104, 4.167, 10.385], [-6.207, 4.146, 10.438], [-6.329, 8.298, 10.564], [-10.442, 8.337, 10.558], [2.022, 2.227, 11.725], [-1.984, 6.224, 11.762], [-2.074, 2.114, 11.776], [-6.261, 6.154, 11.928], [-6.296, 10.346, 12.052], [-0.023, 2.53, 13.391], [-4.034, 6.4, 13.432], [0.078, 5.97, 13.445], [-4.157, 9.573, 13.514], [-10.816, 8.36, 13.546], [-8.577, 10.549, 13.528], [-2.111, 2.266, 15.637], [-3.448, 7.921, 15.657], [-2.768, 5.092, 15.66], [2.779, 3.626, 15.7], [-0.692, 7.215, 15.692], [-9.041, 9.167, 15.736], [0.669, 1.478, 15.742], [-6.224, 8.576, 15.754], [-8.285, 6.526, 15.828], [-0.03, 4.292, 15.894], [-6.897, 11.308, 15.955], [-5.573, 5.731, 15.948], [-3.229, 3.455, 17.857], [-10.204, 10.41, 17.913], [-4.646, 9.019, 17.966], [1.668, 4.843, 17.977], [-3.896, 6.254, 18.001], [-1.194, 5.546, 17.993], [-6.055, 4.072, 18.011], [-0.497, 2.665, 18.016], [-12.318, 8.322, 18.038], [-7.441, 9.653, 18.068], [-6.718, 6.961, 18.074], [-9.441, 7.654, 18.082], [-0.67, 7.135, 20.267], [0.717, 1.576, 20.295], [-6.234, 8.543, 20.33], [2.786, 3.65, 20.287], [-8.335, 6.439, 20.322], [-2.776, 5.035, 20.271], [0.011, 4.35, 20.303], [-6.947, 11.315, 20.349], [-5.546, 5.737, 20.334], [-2.09, 2.26, 20.274], [-9.037, 9.237, 20.331], [-3.464, 7.839, 20.298], [-4.358, 4.547, 22.561], [1.204, 3.163, 22.568], [-5.75, 10.123, 22.594], [-1.636, 3.867, 22.552], [-8.596, 10.837, 22.584], [-7.198, 5.26, 22.581], [0.496, 5.999, 22.555], [-10.64, 8.789, 22.584], [-5.063, 7.39, 22.581], [-0.903, 1.098, 22.542], [-7.859, 8.059, 22.573], [-2.286, 6.659, 22.535], [-2.073, 2.266, 24.828], [-9.033, 9.225, 24.855], [-3.464, 7.833, 24.842], [-0.682, 7.14, 24.829], [0.711, 1.571, 24.842], [-6.246, 8.531, 24.857], [2.797, 3.658, 24.843], [-8.336, 6.44, 24.857], [-2.77, 5.052, 24.829], [0.015, 4.354, 24.832], [-6.947, 11.315, 24.858], [-5.554, 5.746, 24.846], [-0.466, 2.705, 27.101], [-7.436, 9.666, 27.132], [-6.043, 4.103, 27.105], [1.662, 4.838, 27.101], [-9.48, 7.622, 27.13], [-3.912, 6.237, 27.105], [-12.316, 8.328, 27.117], [-6.755, 6.941, 27.125], [-1.18, 5.55, 27.092], [-3.244, 3.44, 27.114], [-10.204, 10.397, 27.143], [-4.643, 9.013, 27.152], [-0.686, 7.139, 29.364], [0.7, 1.557, 29.397], [-6.266, 8.521, 29.413], [2.799, 3.662, 29.389], [-8.344, 6.451, 29.417], [-2.76, 5.063, 29.357], [0.013, 4.351, 29.339], [-6.952, 11.308, 29.383], [-5.565, 5.75, 29.355], [-2.062, 2.258, 29.358], [-9.038, 9.204, 29.413], [-3.461, 7.829, 29.39]]}, "structure_relaxed_in_r2scan": {"lattice_angstrom": [[4.176, 4.176, 0.0], [-12.527, 8.351, 0.0], [-5.056, 5.021, 46.475]], "species": ["Pd", "Pd", "Pd", "Pd", "Pd", "Pd", "Pd", "Pd", "Pd", "Zr", "Zr", "Zr", "Zr", "Zr", "Zr", "Pd", "Pd", "Pd", "Pd", "Pd", "Pd", "Pd", "Pd", "Pd", "Sb", "Pd", "Sb", "Sb", "Sb", "Sb", "Ga", "Ga", "Ga", "Ga", "Ga", "As", "As", "As", "As", "As", "Ga", "Ga", "Ga", "Ga", "Ga", "Sb", "Sb", "Sb", "Sb", "Sb", "Ga", "Ga", "Ga", "Ga", "Ga", "As", "As", "As", "As", "As", "Ga", "Ga", "Ga", "Ga", "Ga", "Sb", "Sb", "Sb", "Sb", "Sb", "Ga", "Ga", "Ga", "Ga", "Ga", "As", "As", "As", "As", "As", "Ga", "Ga", "Ga", "Ga", "Ga", "Sb", "Sb", "Sb", "Sb", "Sb", "Ga", "Ga", "Ga", "Ga", "Ga", "As", "As", "As", "As", "As", "Ga", "Ga", "Ga", "Ga", "Ga", "Sb", "Sb", "Sb", "Sb", "Pd", "Sb", "Pd", "Pd", "Pd", "Pd", "Pd", "Pd", "Pd", "Pd", "Pd", "Zr", "Zr", "Zr", "Zr", "Zr", "Zr", "Pd", "Pd", "Pd", "Pd", "Pd", "Pd", "Pd", "Pd", "Pd", "Pd", "Pd", "Pd", "Pd", "Pd", "Pd", "Zr", "Zr", "Zr", "Pd", "Pd", "Pd", "Pd", "Pd", "Pd", "Pd", "Pd", "Pd", "Pd", "Pd", "Pd", "Zr", "Zr", "Zr", "Pd", "Pd", "Pd", "Pd", "Pd", "Pd", "Pd", "Pd", "Pd", "Zr", "Zr", "Zr", "Pd", "Pd", "Pd", "Pd", "Pd", "Pd", "Pd", "Pd", "Pd", "Zr", "Zr", "Zr", "Pd", "Pd", "Pd", "Pd", "Pd", "Pd", "Zr", "Zr", "Zr", "Pd", "Pd", "Pd"], "cartesian_positions_angstrom": [[-6.942, 9.373, -14.885], [-11.819, 7.91, -14.882], [-9.117, 7.195, -14.889], [-6.286, 6.493, -14.866], [-3.583, 5.773, -14.836], [1.996, 4.396, -14.836], [-0.706, 5.087, -14.82], [0.004, 2.36, -14.838], [-5.589, 3.776, -14.8], [-9.751, 9.993, -14.787], [-4.19, 8.587, -14.72], [-2.811, 3.029, -14.69], [-0.545, 0.713, -12.749], [-7.483, 7.757, -12.788], [-1.979, 6.26, -12.72], [-8.092, 10.526, -12.638], [-4.782, 6.913, -12.563], [-5.429, 9.799, -12.55], [-10.209, 8.432, -12.589], [0.939, 5.576, -12.53], [-6.811, 4.908, -12.539], [1.644, 2.834, -12.504], [-1.16, 3.499, -12.522], [-3.974, 4.145, -12.46], [-8.174, 6.008, -10.367], [-6.28, 7.926, -10.389], [-9.269, 10.452, -10.332], [-0.288, 6.357, -10.288], [0.197, 2.228, -10.244], [-3.686, 6.277, -10.211], [-8.423, 8.319, -8.889], [4.105, 4.17, -8.764], [-4.166, 4.221, -8.65], [0.002, 4.294, -8.609], [-4.082, 8.283, -8.543], [-10.464, 8.272, -7.374], [-2.024, 8.388, -7.199], [-6.288, 8.365, -7.345], [2.09, 4.228, -7.27], [-2.088, 4.171, -7.26], [-6.265, 10.426, -5.924], [-2.081, 6.262, -5.891], [-6.267, 6.32, -5.898], [-10.444, 10.407, -5.959], [-2.083, 2.103, -5.878], [-8.351, 6.264, -4.326], [0.0, 6.264, -4.326], [-4.176, 6.264, -4.326], [-8.351, 10.439, -4.326], [0.0, 2.088, -4.326], [-8.351, 8.351, -2.748], [-4.176, 4.176, -2.748], [-4.176, 8.351, -2.748], [0.0, 0.0, -2.748], [0.0, 4.176, -2.748], [-10.439, 8.351, -1.374], [-2.088, 8.351, -1.374], [-6.264, 8.351, -1.374], [2.088, 4.176, -1.374], [-2.088, 4.176, -1.374], [-6.264, 10.439, 0.0], [-2.088, 6.264, 0.0], [-6.264, 6.264, 0.0], [-10.439, 10.439, 0.0], [-2.088, 2.088, 0.0], [-8.351, 6.264, 1.579], [0.0, 6.264, 1.579], [-4.176, 6.264, 1.579], [-8.351, 10.439, 1.579], [0.0, 2.088, 1.579], [-8.351, 8.351, 3.158], [-4.176, 4.176, 3.158], [-4.176, 8.351, 3.158], [0.0, 0.0, 3.158], [0.0, 4.176, 3.158], [-10.439, 8.351, 4.531], [-2.088, 8.351, 4.531], [-6.264, 8.351, 4.531], [2.088, 4.176, 4.531], [-2.088, 4.176, 4.531], [-6.254, 10.432, 5.919], [-2.103, 6.272, 5.903], [-6.284, 6.262, 5.927], [-10.418, 10.442, 5.904], [-2.072, 2.084, 5.904], [-0.002, 6.272, 7.455], [0.026, 2.085, 7.476], [-4.188, 6.304, 7.5], [-8.339, 10.418, 7.5], [-8.366, 6.244, 7.545], [-4.164, 4.189, 9.017], [0.002, 4.191, 9.031], [-12.464, 8.344, 9.055], [-8.37, 8.344, 9.119], [-4.212, 8.34, 9.177], [2.124, 4.242, 10.351], [-2.092, 4.173, 10.404], [-6.198, 4.17, 10.449], [-6.352, 8.317, 10.575], [-10.434, 8.326, 10.529], [2.012, 2.19, 11.708], [-1.96, 6.248, 11.773], [-2.041, 2.1, 11.802], [-6.264, 6.177, 11.956], [-6.302, 10.36, 12.082], [0.006, 2.586, 13.38], [-4.019, 6.436, 13.423], [0.104, 5.962, 13.455], [-4.16, 9.502, 13.512], [-10.863, 8.315, 13.568], [-8.627, 10.617, 13.544], [-2.131, 2.276, 15.641], [-3.449, 7.887, 15.685], [-2.778, 5.091, 15.704], [2.805, 3.62, 15.717], [-0.702, 7.18, 15.704], [-9.005, 9.175, 15.725], [0.634, 1.47, 15.733], [-6.199, 8.564, 15.775], [-8.281, 6.508, 15.819], [-0.021, 4.273, 15.9], [-6.873, 11.295, 15.967], [-5.566, 5.702, 15.923], [-3.25, 3.436, 17.871], [-10.218, 10.41, 17.895], [-4.639, 9.026, 17.97], [1.67, 4.834, 17.982], [-3.92, 6.25, 18.02], [-1.192, 5.542, 18.002], [-6.056, 4.07, 18.014], [-0.505, 2.665, 18.014], [-12.312, 8.314, 18.045], [-7.436, 9.658, 18.071], [-6.719, 6.952, 18.064], [-9.433, 7.658, 18.067], [-0.681, 7.129, 20.272], [0.711, 1.578, 20.288], [-6.229, 8.546, 20.318], [2.794, 3.65, 20.28], [-8.329, 6.454, 20.312], [-2.777, 5.039, 20.274], [0.012, 4.351, 20.297], [-6.938, 11.323, 20.342], [-5.542, 5.748, 20.329], [-2.091, 2.261, 20.264], [-9.038, 9.241, 20.31], [-3.46, 7.844, 20.292], [-4.356, 4.548, 22.554], [1.207, 3.162, 22.556], [-5.744, 10.123, 22.583], [-1.64, 3.858, 22.545], [-8.595, 10.83, 22.572], [-7.197, 5.259, 22.572], [0.502, 6.0, 22.548], [-10.631, 8.799, 22.572], [-5.057, 7.397, 22.571], [-0.902, 1.093, 22.536], [-7.857, 8.056, 22.562], [-2.291, 6.655, 22.537], [-2.074, 2.268, 24.82], [-9.033, 9.226, 24.842], [-3.463, 7.838, 24.831], [-0.681, 7.139, 24.82], [0.71, 1.572, 24.831], [-6.25, 8.533, 24.842], [2.798, 3.66, 24.83], [-8.337, 6.444, 24.844], [-2.767, 5.05, 24.821], [0.014, 4.354, 24.818], [-6.947, 11.315, 24.844], [-5.551, 5.749, 24.832], [-0.471, 2.705, 27.088], [-7.442, 9.66, 27.117], [-6.042, 4.102, 27.091], [1.673, 4.845, 27.088], [-9.477, 7.626, 27.113], [-3.905, 6.243, 27.091], [-12.315, 8.331, 27.104], [-6.753, 6.943, 27.109], [-1.178, 5.557, 27.079], [-3.243, 3.446, 27.1], [-10.207, 10.398, 27.124], [-4.645, 9.01, 27.125], [-0.673, 7.144, 29.348], [0.699, 1.566, 29.376], [-6.264, 8.522, 29.386], [2.802, 3.659, 29.37], [-8.348, 6.444, 29.389], [-2.755, 5.072, 29.342], [0.02, 4.362, 29.319], [-6.952, 11.312, 29.366], [-5.555, 5.757, 29.334], [-2.061, 2.262, 29.348], [-9.042, 9.208, 29.394], [-3.459, 7.839, 29.367]]}}, {"contact_face": "(10-10)", "contact_strains_percent": [4.7, -4.5], "area_angstrom2": 104.6, "formula": "As24Ga54Pd68Sb24Zr18", "electron_barrier_eV": 0.13, "hole_barrier_eV": 0.28, "interface_energy_J_per_m2": 0.82, "k_mesh": [4, 2, 1], "largest_force_eV_per_angstrom": 0.101, "relaxation_settled": true, "thickest_mixed_layer_angstrom": 2.3, "contact_atoms": 86, "contact_atoms_over_3.6_angstrom_from_the_semiconductors": 44, "structure_from_the_learned_potential": {"lattice_angstrom": [[4.176, 4.176, 0.0], [-12.527, 12.527, 0.0], [4.81, -1.234, 37.863]], "species": ["Pd", "Pd", "Pd", "Pd", "Zr", "Zr", "Pd", "Pd", "Pd", "Pd", "Pd", "Pd", "Pd", "Pd", "Pd", "Pd", "Ga", "Ga", "Zr", "Pd", "Pd", "Pd", "Pd", "Pd", "Ga", "Ga", "Ga", "Ga", "Pd", "Pd", "Sb", "Sb", "Sb", "Sb", "Sb", "Sb", "Ga", "Ga", "Ga", "Ga", "Ga", "Ga", "As", "As", "As", "As", "As", "As", "Ga", "Ga", "Ga", "Ga", "Ga", "Ga", "Sb", "Sb", "Sb", "Sb", "Sb", "Sb", "Ga", "Ga", "Ga", "Ga", "Ga", "Ga", "As", "As", "As", "As", "As", "As", "Ga", "Ga", "Ga", "Ga", "Ga", "Ga", "Sb", "Sb", "Sb", "Sb", "Sb", "Sb", "Ga", "Ga", "Ga", "Ga", "Ga", "Ga", "As", "As", "As", "As", "As", "As", "Ga", "Ga", "Ga", "Ga", "Ga", "Ga", "Sb", "Sb", "Sb", "Sb", "Sb", "Sb", "Ga", "Ga", "Ga", "Ga", "Ga", "Ga", "As", "As", "As", "As", "As", "As", "Ga", "Ga", "Ga", "Ga", "Ga", "Ga", "Pd", "Pd", "Pd", "Zr", "Pd", "Pd", "Pd", "Pd", "Pd", "Pd", "Pd", "Pd", "Pd", "Pd", "Pd", "Pd", "Zr", "Zr", "Pd", "Pd", "Pd", "Pd", "Zr", "Zr", "Zr", "Zr", "Pd", "Pd", "Pd", "Pd", "Pd", "Pd", "Pd", "Pd", "Zr", "Zr", "Pd", "Pd", "Pd", "Pd", "Pd", "Pd", "Pd", "Pd", "Pd", "Pd", "Pd", "Pd", "Zr", "Zr", "Pd", "Pd", "Pd", "Pd", "Zr", "Zr", "Zr", "Zr", "Pd", "Pd", "Pd", "Pd"], "cartesian_positions_angstrom": [[-0.578, 1.261, -15.733], [-4.805, 9.556, -15.689], [1.395, 3.275, -15.682], [-6.871, 7.515, -15.655], [-9.125, 11.675, -14.82], [-2.696, 5.326, -14.807], [-0.662, 7.461, -14.827], [-6.882, 13.808, -14.696], [-6.388, 11.188, -14.185], [-2.197, 2.674, -14.169], [-9.495, 14.333, -14.03], [-0.096, 4.92, -14.047], [-11.668, 12.253, -14.007], [-3.254, 7.963, -13.988], [-5.333, 5.94, -13.959], [-8.334, 9.162, -13.868], [2.455, 4.323, -13.564], [-5.824, 8.48, -13.495], [-3.844, 10.606, -13.298], [0.393, 2.317, -13.117], [-3.773, 4.026, -12.426], [-8.145, 12.467, -12.418], [-1.903, 6.292, -12.068], [-10.457, 10.765, -12.024], [-1.316, 3.869, -12.074], [-5.669, 12.56, -12.033], [-10.53, 13.361, -11.842], [-1.933, 8.87, -11.858], [-6.337, 10.185, -11.621], [-4.305, 8.256, -11.345], [0.308, 6.255, -10.443], [-8.399, 14.582, -10.409], [-4.004, 5.872, -10.423], [-3.976, 10.735, -10.37], [-0.179, 2.028, -10.366], [-8.497, 10.571, -10.24], [-4.189, 8.38, -8.811], [0.09, 4.148, -8.766], [-8.426, 16.633, -8.693], [-8.376, 12.645, -8.614], [0.062, 8.134, -8.573], [-8.379, 8.512, -8.559], [-6.297, 12.537, -7.24], [-10.492, 12.558, -7.304], [-2.108, 8.332, -7.348], [-6.229, 8.377, -7.32], [2.079, 4.167, -7.273], [-2.003, 4.17, -7.295], [-6.255, 10.438, -5.898], [-10.447, 10.474, -5.905], [-2.091, 6.263, -5.922], [-6.262, 6.259, -5.939], [-10.453, 14.614, -5.9], [2.102, 6.272, -5.906], [-4.176, 10.439, -4.326], [-8.351, 10.439, -4.326], [0.0, 6.264, -4.326], [-4.176, 6.264, -4.326], [-8.351, 14.615, -4.326], [0.0, 2.088, -4.326], [-8.351, 8.351, -2.748], [-8.351, 12.527, -2.748], [-4.176, 4.176, -2.748], [-4.176, 8.351, -2.748], [0.0, 0.0, -2.748], [0.0, 4.176, -2.748], [-6.264, 12.527, -1.374], [-10.439, 12.527, -1.374], [-2.088, 8.351, -1.374], [-6.264, 8.351, -1.374], [2.088, 4.176, -1.374], [-2.088, 4.176, -1.374], [-6.264, 10.439, 0.0], [-10.439, 10.439, 0.0], [-2.088, 6.264, 0.0], [-6.264, 6.264, 0.0], [-10.439, 14.615, 0.0], [2.088, 6.264, 0.0], [-4.176, 10.439, 1.579], [-8.351, 10.439, 1.579], [0.0, 6.264, 1.579], [-4.176, 6.264, 1.579], [-8.351, 14.615, 1.579], [0.0, 2.088, 1.579], [-8.351, 8.351, 3.158], [-8.351, 12.527, 3.158], [-4.176, 4.176, 3.158], [-4.176, 8.351, 3.158], [0.0, 0.0, 3.158], [0.0, 4.176, 3.158], [-6.264, 12.527, 4.531], [-10.439, 12.527, 4.531], [-2.088, 8.351, 4.531], [-6.264, 8.351, 4.531], [2.088, 4.176, 4.531], [-2.088, 4.176, 4.531], [-6.241, 10.435, 5.914], [-10.423, 10.438, 5.902], [-2.109, 6.266, 5.902], [-6.288, 6.27, 5.914], [-10.46, 14.617, 5.905], [2.105, 6.264, 5.904], [0.0, 6.275, 7.456], [-8.356, 14.59, 7.458], [-8.333, 10.421, 7.484], [-4.197, 6.272, 7.485], [-4.176, 10.436, 7.55], [-0.003, 2.084, 7.543], [-4.182, 4.173, 9.036], [-8.354, 16.636, 9.071], [-8.34, 12.515, 9.038], [0.0, 4.234, 9.074], [-4.17, 8.319, 9.118], [-8.352, 8.376, 9.119], [-10.395, 12.324, 10.438], [-2.135, 4.362, 10.438], [-2.05, 8.271, 10.473], [-6.298, 12.597, 10.476], [2.088, 4.165, 10.469], [-6.26, 8.348, 10.516], [-1.719, 2.322, 11.623], [1.717, 1.844, 11.619], [-6.135, 10.554, 11.812], [-2.19, 10.316, 11.814], [-6.339, 14.286, 12.388], [-1.995, 6.612, 12.402], [-8.71, 11.979, 12.414], [-3.791, 4.738, 12.416], [-6.257, 8.349, 13.163], [2.089, 4.173, 13.341], [-4.167, 10.439, 13.343], [0.003, 2.089, 13.336], [-0.546, 4.753, 13.904], [-7.802, 16.126, 13.894], [-9.903, 14.051, 13.977], [-2.616, 2.649, 13.988], [-8.852, 8.911, 13.995], [-3.66, 7.794, 14.004], [-6.856, 10.891, 14.149], [-5.652, 5.809, 14.152], [-7.329, 13.519, 14.653], [-1.01, 7.357, 14.669], [-9.419, 11.392, 14.901], [-3.091, 5.31, 14.906], [1.021, 3.115, 15.652], [-1.018, 1.056, 15.652], [-5.255, 9.334, 15.694], [-7.256, 7.366, 15.69], [0.5, 5.732, 16.381], [-5.692, 12.003, 16.401], [-8.837, 15.14, 16.357], [-2.638, 8.876, 16.409], [-10.954, 13.054, 16.454], [-4.683, 6.787, 16.569], [-1.568, 3.642, 16.473], [-7.829, 9.911, 16.564], [-2.081, 6.258, 17.307], [-8.349, 12.52, 17.264], [-4.167, 4.181, 17.284], [-10.435, 10.434, 17.293], [-0.005, 2.086, 18.151], [-6.262, 8.345, 18.137], [2.082, 4.174, 18.116], [-4.162, 10.438, 18.164], [-2.615, 2.605, 18.919], [-8.872, 8.858, 18.954], [-12.02, 12.003, 18.879], [-5.73, 5.736, 18.96], [-0.511, 4.697, 18.924], [-6.774, 10.972, 18.939], [-9.916, 14.095, 18.884], [-3.629, 7.84, 18.95], [-3.119, 5.218, 19.704], [-9.402, 11.47, 19.678], [-1.036, 7.304, 19.702], [-7.309, 13.562, 19.72], [1.074, 3.154, 20.55], [-5.189, 9.429, 20.578], [3.095, 5.188, 20.544], [-3.127, 11.465, 20.612], [-1.539, 3.648, 21.42], [-7.809, 9.913, 21.404], [-10.984, 13.034, 21.311], [-4.649, 6.849, 21.411], [-8.874, 15.136, 21.331], [-2.606, 8.873, 21.372], [0.541, 5.723, 21.394], [-5.726, 12.017, 21.375]]}, "structure_relaxed_in_r2scan": {"lattice_angstrom": [[4.176, 4.176, 0.0], [-12.527, 12.527, 0.0], [4.825, -1.239, 37.812]], "species": ["Pd", "Pd", "Pd", "Pd", "Zr", "Zr", "Pd", "Pd", "Pd", "Pd", "Pd", "Pd", "Pd", "Pd", "Pd", "Pd", "Ga", "Ga", "Zr", "Pd", "Pd", "Pd", "Pd", "Pd", "Ga", "Ga", "Ga", "Ga", "Pd", "Pd", "Sb", "Sb", "Sb", "Sb", "Sb", "Sb", "Ga", "Ga", "Ga", "Ga", "Ga", "Ga", "As", "As", "As", "As", "As", "As", "Ga", "Ga", "Ga", "Ga", "Ga", "Ga", "Sb", "Sb", "Sb", "Sb", "Sb", "Sb", "Ga", "Ga", "Ga", "Ga", "Ga", "Ga", "As", "As", "As", "As", "As", "As", "Ga", "Ga", "Ga", "Ga", "Ga", "Ga", "Sb", "Sb", "Sb", "Sb", "Sb", "Sb", "Ga", "Ga", "Ga", "Ga", "Ga", "Ga", "As", "As", "As", "As", "As", "As", "Ga", "Ga", "Ga", "Ga", "Ga", "Ga", "Sb", "Sb", "Sb", "Sb", "Sb", "Sb", "Ga", "Ga", "Ga", "Ga", "Ga", "Ga", "As", "As", "As", "As", "As", "As", "Ga", "Ga", "Ga", "Ga", "Ga", "Ga", "Pd", "Pd", "Pd", "Zr", "Pd", "Pd", "Pd", "Pd", "Pd", "Pd", "Pd", "Pd", "Pd", "Pd", "Pd", "Pd", "Zr", "Zr", "Pd", "Pd", "Pd", "Pd", "Zr", "Zr", "Zr", "Zr", "Pd", "Pd", "Pd", "Pd", "Pd", "Pd", "Pd", "Pd", "Zr", "Zr", "Pd", "Pd", "Pd", "Pd", "Pd", "Pd", "Pd", "Pd", "Pd", "Pd", "Pd", "Pd", "Zr", "Zr", "Pd", "Pd", "Pd", "Pd", "Zr", "Zr", "Zr", "Zr", "Pd", "Pd", "Pd", "Pd"], "cartesian_positions_angstrom": [[-0.583, 1.278, -15.722], [-4.82, 9.565, -15.702], [1.384, 3.273, -15.687], [-6.874, 7.531, -15.687], [-9.106, 11.696, -14.799], [-2.689, 5.339, -14.783], [-0.681, 7.477, -14.794], [-6.907, 13.792, -14.679], [-6.396, 11.165, -14.161], [-2.224, 2.7, -14.179], [-9.503, 14.332, -14.029], [-0.078, 4.941, -14.066], [-11.657, 12.231, -14.005], [-3.282, 7.97, -14.003], [-5.333, 5.978, -13.999], [-8.366, 9.125, -13.92], [2.47, 4.336, -13.626], [-5.836, 8.512, -13.512], [-3.822, 10.617, -13.293], [0.369, 2.307, -13.13], [-3.772, 4.055, -12.389], [-8.174, 12.476, -12.345], [-1.868, 6.334, -12.098], [-10.454, 10.731, -12.025], [-1.301, 3.897, -12.127], [-5.707, 12.544, -12.052], [-10.591, 13.352, -11.853], [-1.903, 8.904, -11.896], [-6.342, 10.176, -11.562], [-4.246, 8.248, -11.324], [0.423, 6.204, -10.417], [-8.464, 14.6, -10.413], [-3.961, 5.877, -10.385], [-3.98, 10.728, -10.367], [-0.31, 2.009, -10.357], [-8.527, 10.586, -10.209], [-4.22, 8.4, -8.812], [0.056, 4.121, -8.748], [-8.372, 16.632, -8.677], [-8.393, 12.672, -8.615], [0.099, 8.107, -8.578], [-8.335, 8.503, -8.56], [-6.286, 12.528, -7.266], [-10.477, 12.557, -7.268], [-2.108, 8.319, -7.371], [-6.217, 8.365, -7.286], [2.088, 4.155, -7.286], [-2.001, 4.163, -7.259], [-6.254, 10.444, -5.894], [-10.445, 10.459, -5.906], [-2.089, 6.264, -5.918], [-6.262, 6.232, -5.937], [-10.452, 14.622, -5.889], [2.103, 6.255, -5.903], [-4.176, 10.439, -4.326], [-8.351, 10.439, -4.326], [0.0, 6.264, -4.326], [-4.176, 6.264, -4.326], [-8.351, 14.615, -4.326], [0.0, 2.088, -4.326], [-8.351, 8.351, -2.748], [-8.351, 12.527, -2.748], [-4.176, 4.176, -2.748], [-4.176, 8.351, -2.748], [0.0, 0.0, -2.748], [0.0, 4.176, -2.748], [-6.264, 12.527, -1.374], [-10.439, 12.527, -1.374], [-2.088, 8.351, -1.374], [-6.264, 8.351, -1.374], [2.088, 4.176, -1.374], [-2.088, 4.176, -1.374], [-6.264, 10.439, 0.0], [-10.439, 10.439, 0.0], [-2.088, 6.264, 0.0], [-6.264, 6.264, 0.0], [-10.439, 14.615, 0.0], [2.088, 6.264, 0.0], [-4.176, 10.439, 1.579], [-8.351, 10.439, 1.579], [0.0, 6.264, 1.579], [-4.176, 6.264, 1.579], [-8.351, 14.615, 1.579], [0.0, 2.088, 1.579], [-8.351, 8.351, 3.158], [-8.351, 12.527, 3.158], [-4.176, 4.176, 3.158], [-4.176, 8.351, 3.158], [0.0, 0.0, 3.158], [0.0, 4.176, 3.158], [-6.264, 12.527, 4.531], [-10.439, 12.527, 4.531], [-2.088, 8.351, 4.531], [-6.264, 8.351, 4.531], [2.088, 4.176, 4.531], [-2.088, 4.176, 4.531], [-6.232, 10.435, 5.918], [-10.42, 10.44, 5.91], [-2.11, 6.263, 5.909], [-6.297, 6.268, 5.918], [-10.46, 14.62, 5.909], [2.106, 6.258, 5.909], [0.004, 6.27, 7.454], [-8.358, 14.603, 7.458], [-8.322, 10.424, 7.48], [-4.207, 6.275, 7.48], [-4.176, 10.437, 7.558], [-0.001, 2.086, 7.537], [-4.19, 4.173, 9.029], [-8.356, 16.65, 9.084], [-8.337, 12.523, 9.033], [0.001, 4.224, 9.083], [-4.176, 8.314, 9.136], [-8.348, 8.384, 9.136], [-10.376, 12.322, 10.449], [-2.153, 4.375, 10.444], [-2.052, 8.267, 10.468], [-6.295, 12.611, 10.469], [2.086, 4.174, 10.47], [-6.262, 8.351, 10.526], [-1.694, 2.351, 11.62], [1.69, 1.827, 11.616], [-6.171, 10.563, 11.829], [-2.167, 10.313, 11.829], [-6.293, 14.234, 12.419], [-2.048, 6.654, 12.426], [-8.686, 11.978, 12.405], [-3.825, 4.733, 12.409], [-6.259, 8.35, 13.174], [2.089, 4.177, 13.316], [-4.17, 10.438, 13.266], [0.0, 2.088, 13.331], [-0.524, 4.77, 13.914], [-7.824, 16.108, 13.903], [-9.93, 14.049, 13.981], [-2.592, 2.655, 13.991], [-8.87, 8.877, 14.054], [-3.647, 7.827, 14.059], [-6.89, 10.872, 14.16], [-5.626, 5.83, 14.161], [-7.353, 13.499, 14.652], [-0.99, 7.38, 14.66], [-9.438, 11.388, 14.892], [-3.08, 5.315, 14.896], [1.009, 3.113, 15.649], [-1.006, 1.061, 15.65], [-5.273, 9.333, 15.683], [-7.245, 7.369, 15.68], [0.506, 5.742, 16.369], [-5.709, 11.987, 16.389], [-8.852, 15.132, 16.352], [-2.633, 8.894, 16.388], [-10.963, 13.056, 16.446], [-4.676, 6.795, 16.568], [-1.558, 3.644, 16.465], [-7.843, 9.906, 16.564], [-2.078, 6.255, 17.294], [-8.36, 12.517, 17.242], [-4.158, 4.184, 17.251], [-10.441, 10.44, 17.282], [0.002, 2.087, 18.132], [-6.266, 8.349, 18.102], [2.084, 4.179, 18.107], [-4.167, 10.44, 18.149], [-2.608, 2.609, 18.896], [-8.881, 8.858, 18.937], [-12.018, 12.004, 18.862], [-5.737, 5.73, 18.94], [-0.509, 4.697, 18.903], [-6.779, 10.973, 18.927], [-9.915, 14.097, 18.862], [-3.629, 7.844, 18.934], [-3.122, 5.219, 19.661], [-9.4, 11.477, 19.649], [-1.028, 7.309, 19.661], [-7.313, 13.56, 19.681], [1.082, 3.163, 20.522], [-5.189, 9.429, 20.55], [3.096, 5.187, 20.516], [-3.149, 11.454, 20.577], [-1.543, 3.638, 21.358], [-7.812, 9.906, 21.362], [-10.979, 13.047, 21.273], [-4.691, 6.831, 21.351], [-8.868, 15.144, 21.296], [-2.622, 8.871, 21.351], [0.549, 5.723, 21.362], [-5.732, 12.003, 21.352]]}}], "notes_on_the_results": {"notes": ["in cell 1 the two interfaces together are rich in the semiconductor's anions, as the search could choose among a face's endings and add atoms; a real contact with fewer to draw on could have another barrier", "at electron barriers under 0.19 eV the Fermi level is inside r²SCAN's own conduction band, whose electrons may hold the barrier up", "in 1 of its 2 cells the two crystals have mixed, so the interface isn't abrupt: the barrier there is that of the mixed layer found, and not of the contact's own crystal and face, and the interface energy includes the heat of that reaction, as far as this thin cell and short search let it go", "the search could add or remove atoms at the chemical potentials given, as if from a reservoir, and the interface energy includes what that gained; had the two crystals been their only source, with pure elements left over or the alloy's proportions shifted, the same cells would give 1.31 J/m², or less if those elements reacted in turn", "along (001) this ordered alloy is a stack of pure planes, and the search tried only three of each face's four endings, so which parent compound's layer meets the contact, and a surplus of up to a plane, may come from that limit or from only a slight preference"]}, "run_times": ["structure search with the learned potential PET-MAD, 2 runs (188 to 195 atoms): 1,118 to 1,221 s each on 16 vCPUs (AMD EPYC).", "r²SCAN relaxation in our DFT code, 2 runs (188 to 195 atoms): 175 to 211 s each on 60 vCPUs (Intel Xeon).", "r²SCAN single point in our DFT code (195 atoms): 763 s on 60 vCPUs (AMD EPYC).", "r²SCAN single point in our DFT code (188 atoms): 263 s on 60 vCPUs (AMD EPYC)."]}